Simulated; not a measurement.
{"material": "amorphous Al₂O₃ on Ge", "family": "amorphous oxides melted in DFT on cubic channels", "design": {"channel": "Ge", "host": "Al", "guest": null, "share": 0.1, "nitrogen": 0}, "what": "one periodic stack of amorphous Al₂O₃ and Ge(001), with two interfaces", "formula": "Al60Ge88O106", "method": "A stack is periodic, with two abrupt interfaces on Ge(001), and has no native oxide, interlayer, hydrogen or fixed charge. The insulator has just enough extra anions to take the electrons of the faces' cut bonds. The insulator was first melted and quenched between the faces by the learned potential PET-MAD. It was melted again by Langevin dynamics in r²SCAN (420 eV, Γ point, steps of 3 fs, every mass set to 25 u), for 3.6 ps at 4500 K, and cooled over 8.1 ps. The channel was held as the potential had left it, and its outer three planes were freed below 1100 K. Then r²SCAN relaxed it for up to about eight steps at one k-point, with the channel's inner planes held, and lined up the two sides by the potentials at their atoms. The insulator's edges are medians over 6 cells of the glass alone, which PET-MAD quenched and r²SCAN relaxed. They are from PBE0 with 1/ε∞ of exact exchange, in one snapshot of PET-MAD's zero-point and 300 K vibrations. The channel's edges are HSE06's at r²SCAN's lattice, with the valence edge raised as spin–orbit coupling raises r²SCAN's. The code is our DFT code, but for the channel's lattice and spin–orbit shift and the glass's ε∞, which are VASP's.", "check_against_measurements": {"summary": "This method failed its check, on eight pairs whose measured values were already known, all by internal photoemission in one group. The insulator's conduction edge over the channel's valence edge was 0.46 eV off about its mean miss (root mean square), where 0.35 was asked. The same stacks gave about 0.6 without the DFT melt, and one value for every pair would give 0.22. The edge lay 0.4 eV too low on silicon, on average, with ZrO₂'s 0.9 eV too low, and 0.4 eV too high on Ge and GaAs. Barriers for holes weren't scored. The channel's gap, which the barrier for electrons subtracts, is unchecked, as are the density, the permittivity and the bonds.", "properties": {}}, "caveats": ["The channel's faces keep much of the shape that the potential gave them. In trials, about three quarters of silicon's bonds to the insulator outlasted the DFT melt, and a third of Ge's and GaAs's. A silica-rich glass may melt only in part, as half or more of a silica layer's bonds outlasted it too.", "A stack has a gap if r²SCAN gives it over 0.3 eV at its one k-point. The others are averaged in, and the mean is unsound if they are the majority.", "By our own rule, a cell is partly crystallised if its cations' strongest Bragg peak is over half a perfect crystal's. Glassy ones have 0.15 to 0.4 of it, and some lie between.", "The hybrid's gaps of these glasses can miss those of real films by about 2 eV either way. Silica's is 9.9 eV against a measured 8.9 (Afanas'ev and Stesmans, 2000)."], "against_photoemission": "In this design's mean, the insulator's conduction edge over the channel's valence edge is 0.40 eV above one group's measured value, and the barrier for holes is 0.80 eV above what follows from that group's gap of the insulator. Without the DFT melt, the insulator's conduction edge over the channel's valence edge is 0.47 eV above one group's measured value, and the barrier for holes is 0.73 eV above what follows from that group's gap of the insulator.", "this_stack": {"electron_barrier_ev": 2.356, "hole_barrier_ev": 4.276, "r2scan_gap_at_one_k_point_ev": 0.815}, "mean_of_all_stacks": {"electron_barrier_ev": 2.633, "hole_barrier_ev": 3.999, "percent_with_a_gap": 80.0}, "partly_crystallised": false, "strongest_bragg_peak_of_the_cations": 0.316, "mean_atom_of_the_channel_faces": {"bonds_to_insulator_anions": 2.062, "bonds_to_insulator_cations": 0.062, "bonds_along_the_face": 0.0, "share_with_under_four_bonds": 0.062}, "largest_force_left_ev_angstrom": 0.071, "without_the_dft_melt": {"electron_barrier_ev": 2.422, "hole_barrier_ev": 4.209}, "share_of_face_bonds_that_outlasted_the_dft_melt": 0.21, "share_of_insulator_bonds_that_outlasted_it": 0.06, "oxygen_oxygen_bonds": 0, "structure_from_learned_potential": {"lattice_angstrom": [[11.361, 0.0, 0.0], [0.0, 11.361, 0.0], [0.0, 0.0, 31.289]], "sites_fractional": [["Ge", 0.9941, 0.9946, 0.452], ["Ge", 0.3031, 0.2891, 0.4525], ["Ge", 0.0395, 0.5012, 0.4563], ["Ge", 0.2212, 0.7339, 0.4594], ["Ge", 0.5165, 0.0302, 0.4579], ["Ge", 0.7278, 0.2491, 0.4542], ["Ge", 0.513, 0.4948, 0.4551], ["Ge", 0.7904, 0.7603, 0.4529], ["Ge", 0.1481, 0.3792, 0.4071], ["Ge", 0.3844, 0.1318, 0.4075], ["Ge", 0.1289, 0.8741, 0.4086], ["Ge", 0.3798, 0.6319, 0.4153], ["Ge", 0.6279, 0.3801, 0.4047], ["Ge", 0.8763, 0.1368, 0.4112], ["Ge", 0.6275, 0.8762, 0.4154], ["Ge", 0.8928, 0.6126, 0.4092], ["Ge", 0.0078, 0.2548, 0.3653], ["Ge", 0.2536, 0.0036, 0.3647], ["Ge", 0.0033, 0.7505, 0.3631], ["Ge", 0.2616, 0.511, 0.3634], ["Ge", 0.5044, 0.2527, 0.3611], ["Ge", 0.7517, 0.0031, 0.3663], ["Ge", 0.5028, 0.7531, 0.3672], ["Ge", 0.7555, 0.504, 0.363], ["Ge", 0.125, 0.125, 0.3177], ["Ge", 0.375, 0.375, 0.3177], ["Ge", 0.125, 0.625, 0.3177], ["Ge", 0.375, 0.875, 0.3177], ["Ge", 0.625, 0.125, 0.3177], ["Ge", 0.875, 0.375, 0.3177], ["Ge", 0.625, 0.625, 0.3177], ["Ge", 0.875, 0.875, 0.3177], ["Ge", 0.0, 0.0, 0.2723], ["Ge", 0.25, 0.25, 0.2723], ["Ge", 0.0, 0.5, 0.2723], ["Ge", 0.25, 0.75, 0.2723], ["Ge", 0.5, 0.0, 0.2723], ["Ge", 0.75, 0.25, 0.2723], ["Ge", 0.5, 0.5, 0.2723], ["Ge", 0.75, 0.75, 0.2723], ["Ge", 0.125, 0.375, 0.2269], ["Ge", 0.375, 0.125, 0.2269], ["Ge", 0.125, 0.875, 0.2269], ["Ge", 0.375, 0.625, 0.2269], ["Ge", 0.625, 0.375, 0.2269], ["Ge", 0.875, 0.125, 0.2269], ["Ge", 0.625, 0.875, 0.2269], ["Ge", 0.875, 0.625, 0.2269], ["Ge", 0.0, 0.25, 0.1815], ["Ge", 0.25, 0.0, 0.1815], ["Ge", 0.0, 0.75, 0.1815], ["Ge", 0.25, 0.5, 0.1815], ["Ge", 0.5, 0.25, 0.1815], ["Ge", 0.75, 0.0, 0.1815], ["Ge", 0.5, 0.75, 0.1815], ["Ge", 0.75, 0.5, 0.1815], ["Ge", 0.125, 0.125, 0.1362], ["Ge", 0.375, 0.375, 0.1362], ["Ge", 0.125, 0.625, 0.1362], ["Ge", 0.375, 0.875, 0.1362], ["Ge", 0.625, 0.125, 0.1362], ["Ge", 0.875, 0.375, 0.1362], ["Ge", 0.625, 0.625, 0.1362], ["Ge", 0.875, 0.875, 0.1362], ["Ge", 0.0019, 0.9978, 0.0891], ["Ge", 0.246, 0.2558, 0.0895], ["Ge", 0.002, 0.4957, 0.0909], ["Ge", 0.2573, 0.748, 0.0906], ["Ge", 0.5073, 0.9908, 0.0912], ["Ge", 0.7588, 0.24, 0.092], ["Ge", 0.4973, 0.5037, 0.0901], ["Ge", 0.7538, 0.7459, 0.0883], ["Ge", 0.1182, 0.3784, 0.0407], ["Ge", 0.3735, 0.118, 0.0523], ["Ge", 0.1337, 0.8733, 0.0467], ["Ge", 0.3855, 0.6369, 0.0418], ["Ge", 0.6339, 0.3735, 0.0535], ["Ge", 0.8804, 0.1206, 0.0418], ["Ge", 0.6278, 0.8657, 0.0417], ["Ge", 0.8777, 0.6109, 0.0443], ["Ge", 0.9854, 0.257, 0.9928], ["Ge", 0.2451, 0.015, 0.0031], ["Ge", 0.0196, 0.7325, 0.0053], ["Ge", 0.2366, 0.5283, 0.0003], ["Ge", 0.5195, 0.2318, 0.0142], ["Ge", 0.7398, 0.008, 0.9962], ["Ge", 0.4901, 0.7738, 0.9865], ["Ge", 0.7641, 0.4638, 0.0021], ["O", 0.999, 0.9027, 0.7456], ["O", 0.7069, 0.2779, 0.9044], ["O", 0.8797, 0.0653, 0.7044], ["O", 0.5683, 0.9503, 0.6828], ["O", 0.8761, 0.2458, 0.5633], ["O", 0.5673, 0.4049, 0.7357], ["O", 0.1976, 0.8482, 0.8348], ["O", 0.5423, 0.2342, 0.6602], ["O", 0.6997, 0.0155, 0.857], ["O", 0.8065, 0.6981, 0.5072], ["O", 0.9339, 0.0278, 0.5995], ["Al", 0.2698, 0.0904, 0.7517], ["Al", 0.425, 0.2242, 0.7996], ["O", 0.5358, 0.0658, 0.9114], ["O", 0.707, 0.0652, 0.6359], ["Al", 0.4445, 0.7559, 0.8873], ["Al", 0.0726, 0.6129, 0.7806], ["Al", 0.3161, 0.0105, 0.5998], ["Al", 0.8644, 0.8239, 0.7502], ["Al", 0.969, 0.3714, 0.5494], ["Al", 0.8144, 0.4837, 0.6024], ["O", 0.7227, 0.419, 0.8181], ["Al", 0.0118, 0.3776, 0.7535], ["O", 0.1183, 0.647, 0.7288], ["O", 0.4089, 0.3893, 0.4752], ["Al", 0.8253, 0.4546, 0.6997], ["O", 0.4729, 0.0391, 0.5993], ["Al", 0.1678, 0.1557, 0.9335], ["O", 0.1968, 0.335, 0.6735], ["Al", 0.1521, 0.7027, 0.9163], ["Al", 0.6197, 0.2706, 0.7082], ["O", 0.427, 0.7172, 0.8325], ["O", 0.2634, 0.2643, 0.9075], ["Al", 0.6267, 0.3799, 0.8657], ["O", 0.3735, 0.8965, 0.8933], ["O", 0.64, 0.1426, 0.9889], ["Al", 0.2031, 0.4073, 0.8139], ["O", 0.0277, 0.7451, 0.8024], ["Al", 0.8622, 0.4865, 0.8338], ["O", 0.5579, 0.8801, 0.9483], ["O", 0.6063, 0.6228, 0.7997], ["Al", 0.3461, 0.8711, 0.7371], ["O", 0.2197, 0.9373, 0.7598], ["O", 0.5434, 0.477, 0.648], ["O", 0.2973, 0.1243, 0.8083], ["O", 0.3475, 0.7873, 0.6896], ["O", 0.9484, 0.2446, 0.7685], ["O", 0.6942, 0.0987, 0.5546], ["O", 0.7195, 0.3566, 0.6048], ["O", 0.5324, 0.6509, 0.7244], ["Al", 0.8199, 0.7117, 0.6602], ["O", 0.6839, 0.5892, 0.5828], ["O", 0.0157, 0.0277, 0.813], ["Al", 0.271, 0.7037, 0.8291], ["O", 0.3884, 0.0233, 0.7241], ["Al", 0.5378, 0.1088, 0.5532], ["O", 0.1125, 0.2831, 0.8327], ["Al", 0.983, 0.1702, 0.5927], ["Al", 0.8781, 0.2746, 0.9001], ["O", 0.7787, 0.533, 0.7424], ["O", 0.5474, 0.2595, 0.5703], ["O", 0.2729, 0.858, 0.5992], ["O", 0.4719, 0.0348, 0.5112], ["O", 0.9323, 0.8183, 0.9709], ["Al", 0.1831, 0.8721, 0.5507], ["O", 0.3711, 0.8806, 0.9849], ["O", 0.1935, 0.5658, 0.815], ["O", 0.8258, 0.6395, 0.8406], ["O", 0.1746, 0.0791, 0.8823], ["O", 0.4834, 0.2643, 0.9588], ["O", 0.3449, 0.5079, 0.7115], ["Al", 0.1755, 0.1793, 0.6653], ["O", 0.2621, 0.2138, 0.4973], ["Al", 0.6633, 0.495, 0.7732], ["Al", 0.539, 0.0141, 0.7395], ["O", 0.976, 0.4909, 0.7912], ["Al", 0.0511, 0.7251, 0.6784], ["Al", 0.268, 0.6532, 0.7115], ["O", 0.6512, 0.5409, 0.882], ["O", 0.9043, 0.8978, 0.8764], ["O", 0.1378, 0.8649, 0.9235], ["O", 0.0521, 0.0549, 0.498], ["O", 0.3228, 0.7169, 0.7647], ["O", 0.0608, 0.8924, 0.6633], ["Al", 0.755, 0.9797, 0.6823], ["Al", 0.4278, 0.9734, 0.9387], ["O", 0.9584, 0.7114, 0.6304], ["O", 0.0104, 0.7067, 0.8921], ["O", 0.3324, 0.3344, 0.8287], ["O", 0.5226, 0.0924, 0.7885], ["Al", 0.3771, 0.3498, 0.929], ["O", 0.0338, 0.2123, 0.6441], ["O", 0.6531, 0.123, 0.7227], ["O", 0.3142, 0.4565, 0.9605], ["Al", 0.9806, 0.8463, 0.9197], ["O", 0.9087, 0.4063, 0.876], ["Al", 0.3154, 0.7462, 0.6349], ["Al", 0.7272, 0.5718, 0.5285], ["Al", 0.649, 0.9377, 0.9033], ["O", 0.7988, 0.8695, 0.5667], ["O", 0.0887, 0.2406, 0.5602], ["O", 0.6082, 0.5555, 0.4936], ["Al", 0.2778, 0.368, 0.7204], ["O", 0.1295, 0.1284, 0.9887], ["Al", 0.7777, 0.0063, 0.5894], ["Al", 0.8512, 0.0026, 0.8347], ["O", 0.1657, 0.3915, 0.7585], ["O", 0.6573, 0.7167, 0.6594], ["O", 0.8252, 0.8752, 0.6491], ["O", 0.0076, 0.2312, 0.9357], ["O", 0.4392, 0.6763, 0.6173], ["Al", 0.0483, 0.3686, 0.6519], ["O", 0.508, 0.8537, 0.7542], ["O", 0.7601, 0.9952, 0.941], ["O", 0.9788, 0.4157, 0.7001], ["Al", 0.2391, 0.2049, 0.853], ["Al", 0.5711, 0.3397, 0.6183], ["Al", 0.5623, 0.5403, 0.9275], ["Al", 0.4842, 0.7073, 0.7788], ["O", 0.8592, 0.3604, 0.9758], ["Al", 0.5948, 0.795, 0.704], ["Al", 0.0946, 0.8998, 0.7919], ["O", 0.4925, 0.4167, 0.9008], ["Al", 0.8975, 0.8175, 0.5308], ["O", 0.7718, 0.3052, 0.7098], ["O", 0.0324, 0.8368, 0.5602], ["O", 0.8334, 0.8548, 0.8051], ["O", 0.7288, 0.8694, 0.7255], ["O", 0.1409, 0.1121, 0.7151], ["O", 0.9003, 0.8731, 0.476], ["O", 0.1944, 0.6661, 0.6574], ["O", 0.7205, 0.3146, 0.504], ["Al", 0.2238, 0.9305, 0.8814], ["Al", 0.6443, 0.1232, 0.8217], ["O", 0.9057, 0.7187, 0.7094], ["Al", 0.5546, 0.0736, 0.6464], ["O", 0.3024, 0.0636, 0.9514], ["O", 0.1346, 0.6417, 0.9708], ["Al", 0.9605, 0.8702, 0.6163], ["O", 0.2787, 0.1039, 0.6395], ["O", 0.6521, 0.5255, 0.9713], ["Al", 0.9962, 0.1816, 0.8194], ["Al", 0.6729, 0.6652, 0.8494], ["O", 0.358, 0.2511, 0.744], ["Al", 0.8207, 0.1703, 0.7415], ["O", 0.8483, 0.4851, 0.5466], ["O", 0.2492, 0.8065, 0.5072], ["O", 0.0228, 0.4048, 0.4986], ["O", 0.4775, 0.6705, 0.9366], ["Al", 0.7217, 0.2584, 0.5566], ["Al", 0.6089, 0.1853, 0.9335], ["Al", 0.156, 0.1422, 0.5247], ["O", 0.6452, 0.1177, 0.4598], ["O", 0.6117, 0.7899, 0.8759], ["O", 0.1139, 0.6282, 0.4769], ["O", 0.2785, 0.6791, 0.8874], ["Al", 0.9205, 0.7631, 0.8437], ["O", 0.8964, 0.1608, 0.8615], ["O", 0.8078, 0.5422, 0.6546], ["Al", 0.0265, 0.9989, 0.7039], ["O", 0.221, 0.0265, 0.555], ["Al", 0.5794, 0.6257, 0.622], ["Al", 0.4988, 0.514, 0.7011], ["O", 0.7782, 0.1094, 0.7919], ["O", 0.5614, 0.259, 0.8339], ["O", 0.9771, 0.425, 0.6069]]}, "structure_after_r2scan_melt": {"lattice_angstrom": [[11.361, 0.0, 0.0], [0.0, 11.361, 0.0], [0.0, 0.0, 31.289]], "sites_fractional": [["Ge", 0.0075, 0.9916, 0.4627], ["Ge", 0.276, 0.2413, 0.4657], ["Ge", 0.0473, 0.5294, 0.463], ["Ge", 0.2506, 0.7321, 0.461], ["Ge", 0.5375, 0.0155, 0.4529], ["Ge", 0.752, 0.218, 0.4533], ["Ge", 0.4886, 0.4293, 0.472], ["Ge", 0.7658, 0.7824, 0.4503], ["Ge", 0.1186, 0.3871, 0.4041], ["Ge", 0.3818, 0.1157, 0.4131], ["Ge", 0.131, 0.8642, 0.4142], ["Ge", 0.3818, 0.6302, 0.4108], ["Ge", 0.6277, 0.3598, 0.4146], ["Ge", 0.8935, 0.119, 0.4095], ["Ge", 0.6301, 0.8781, 0.4044], ["Ge", 0.8896, 0.6239, 0.4155], ["Ge", 0.9975, 0.2547, 0.3616], ["Ge", 0.2518, 0.9955, 0.3674], ["Ge", 0.9982, 0.7535, 0.3651], ["Ge", 0.2554, 0.508, 0.364], ["Ge", 0.4969, 0.2467, 0.365], ["Ge", 0.7586, 0.0024, 0.3632], ["Ge", 0.5033, 0.7515, 0.3613], ["Ge", 0.7526, 0.4965, 0.3688], ["Ge", 0.125, 0.125, 0.3177], ["Ge", 0.375, 0.375, 0.3177], ["Ge", 0.125, 0.625, 0.3177], ["Ge", 0.375, 0.875, 0.3177], ["Ge", 0.625, 0.125, 0.3177], ["Ge", 0.875, 0.375, 0.3177], ["Ge", 0.625, 0.625, 0.3177], ["Ge", 0.875, 0.875, 0.3177], ["Ge", 0.0, 0.0, 0.2723], ["Ge", 0.25, 0.25, 0.2723], ["Ge", 0.0, 0.5, 0.2723], ["Ge", 0.25, 0.75, 0.2723], ["Ge", 0.5, 0.0, 0.2723], ["Ge", 0.75, 0.25, 0.2723], ["Ge", 0.5, 0.5, 0.2723], ["Ge", 0.75, 0.75, 0.2723], ["Ge", 0.125, 0.375, 0.2269], ["Ge", 0.375, 0.125, 0.2269], ["Ge", 0.125, 0.875, 0.2269], ["Ge", 0.375, 0.625, 0.2269], ["Ge", 0.625, 0.375, 0.2269], ["Ge", 0.875, 0.125, 0.2269], ["Ge", 0.625, 0.875, 0.2269], ["Ge", 0.875, 0.625, 0.2269], ["Ge", 0.0, 0.25, 0.1815], ["Ge", 0.25, 0.0, 0.1815], ["Ge", 0.0, 0.75, 0.1815], ["Ge", 0.25, 0.5, 0.1815], ["Ge", 0.5, 0.25, 0.1815], ["Ge", 0.75, 0.0, 0.1815], ["Ge", 0.5, 0.75, 0.1815], ["Ge", 0.75, 0.5, 0.1815], ["Ge", 0.125, 0.125, 0.1362], ["Ge", 0.375, 0.375, 0.1362], ["Ge", 0.125, 0.625, 0.1362], ["Ge", 0.375, 0.875, 0.1362], ["Ge", 0.625, 0.125, 0.1362], ["Ge", 0.875, 0.375, 0.1362], ["Ge", 0.625, 0.625, 0.1362], ["Ge", 0.875, 0.875, 0.1362], ["Ge", 0.9983, 0.002, 0.0897], ["Ge", 0.2498, 0.2506, 0.0887], ["Ge", 0.9955, 0.5014, 0.089], ["Ge", 0.2522, 0.7497, 0.0864], ["Ge", 0.5001, 0.999, 0.0915], ["Ge", 0.7512, 0.2497, 0.0896], ["Ge", 0.5024, 0.501, 0.0877], ["Ge", 0.7438, 0.757, 0.0891], ["Ge", 0.1185, 0.3714, 0.0421], ["Ge", 0.3831, 0.1234, 0.0452], ["Ge", 0.1331, 0.8882, 0.0422], ["Ge", 0.384, 0.6264, 0.0377], ["Ge", 0.6308, 0.3781, 0.0427], ["Ge", 0.8678, 0.118, 0.0421], ["Ge", 0.6234, 0.8889, 0.0431], ["Ge", 0.8643, 0.6261, 0.0439], ["Ge", 0.0206, 0.2205, 0.9988], ["Ge", 0.2627, 0.0124, 0.9942], ["Ge", 0.0205, 0.737, 0.0035], ["Ge", 0.2241, 0.5184, 0.9964], ["Ge", 0.5141, 0.2407, 0.0008], ["Ge", 0.7312, 0.0165, 0.9907], ["Ge", 0.4876, 0.7753, 0.9956], ["Ge", 0.7962, 0.4588, 0.9969], ["O", 0.2301, 0.4158, 0.5588], ["O", 0.2476, 0.2489, 0.8961], ["O", 0.0057, 0.9616, 0.626], ["O", 0.5326, 0.2872, 0.627], ["O", 0.7047, 0.8425, 0.718], ["O", 0.6004, 0.723, 0.7678], ["O", 0.2837, 0.0761, 0.7418], ["O", 0.612, 0.0974, 0.5733], ["O", 0.6209, 0.1469, 0.9704], ["O", 0.7135, 0.8107, 0.5044], ["O", 0.1824, 0.7339, 0.6568], ["Al", 0.485, 0.1828, 0.5881], ["Al", 0.2254, 0.2977, 0.8406], ["O", 0.1525, 0.1385, 0.9827], ["O", 0.4948, 0.1457, 0.6957], ["Al", 0.7888, 0.4813, 0.9011], ["Al", 0.0648, 0.3595, 0.6842], ["Al", 0.5218, 0.5813, 0.6611], ["Al", 0.4407, 0.4508, 0.7503], ["Al", 0.7265, 0.7103, 0.5513], ["Al", 0.5078, 0.3022, 0.6871], ["O", 0.5067, 0.677, 0.8513], ["Al", 0.4337, 0.1292, 0.7474], ["O", 0.3774, 0.1551, 0.5485], ["O", 0.4779, 0.578, 0.4525], ["Al", 0.9667, 0.5503, 0.7431], ["O", 0.3133, 0.8089, 0.5025], ["Al", 0.76, 0.1615, 0.7668], ["O", 0.3428, 0.3815, 0.459], ["Al", 0.9869, 0.984, 0.7507], ["Al", 0.323, 0.9162, 0.7366], ["O", 0.8005, 0.361, 0.7714], ["O", 0.4356, 0.1021, 0.806], ["Al", 0.6795, 0.3865, 0.8033], ["O", 0.773, 0.0826, 0.9003], ["O", 0.8333, 0.7956, 0.9495], ["Al", 0.1192, 0.5769, 0.825], ["O", 0.0519, 0.9704, 0.8045], ["Al", 0.6081, 0.8938, 0.76], ["O", 0.4342, 0.9138, 0.8769], ["O", 0.5705, 0.4773, 0.7852], ["Al", 0.1541, 0.1397, 0.922], ["O", 0.9548, 0.4104, 0.72], ["O", 0.3973, 0.0878, 0.622], ["O", 0.0551, 0.8573, 0.7195], ["O", 0.0779, 0.0827, 0.8745], ["O", 0.9694, 0.2612, 0.6539], ["O", 0.4529, 0.7214, 0.6451], ["O", 0.569, 0.5062, 0.6139], ["O", 0.4427, 0.2958, 0.7445], ["Al", 0.6682, 0.3768, 0.6302], ["O", 0.3036, 0.8832, 0.5884], ["O", 0.4174, 0.4682, 0.8974], ["Al", 0.802, 0.6203, 0.6393], ["O", 0.6536, 0.3522, 0.6904], ["Al", 0.8646, 0.2715, 0.5502], ["O", 0.8914, 0.1001, 0.7876], ["Al", 0.7219, 0.9846, 0.6922], ["Al", 0.0826, 0.48, 0.9005], ["O", 0.8093, 0.4571, 0.6569], ["O", 0.4728, 0.9563, 0.7428], ["O", 0.8793, 0.5483, 0.5942], ["O", 0.5328, 0.839, 0.5718], ["O", 0.0545, 0.6306, 0.876], ["Al", 0.0196, 0.0439, 0.5788], ["O", 0.3267, 0.7141, 0.9189], ["O", 0.3747, 0.632, 0.5589], ["O", 0.0457, 0.1063, 0.7213], ["O", 0.3762, 0.3169, 0.8324], ["O", 0.6393, 0.2368, 0.8057], ["O", 0.4544, 0.4749, 0.6939], ["Al", 0.3083, 0.8081, 0.6418], ["O", 0.1879, 0.2518, 0.4167], ["Al", 0.1692, 0.1826, 0.7427], ["Al", 0.9722, 0.867, 0.6683], ["O", 0.9963, 0.5007, 0.7982], ["Al", 0.2275, 0.5638, 0.5503], ["Al", 0.4582, 0.0201, 0.6659], ["O", 0.6827, 0.8346, 0.8946], ["O", 0.9369, 0.8759, 0.8834], ["O", 0.3833, 0.8801, 0.9728], ["O", 0.5028, 0.9543, 0.5025], ["O", 0.1789, 0.8474, 0.8849], ["O", 0.1834, 0.309, 0.712], ["Al", 0.7116, 0.6926, 0.7284], ["Al", 0.0668, 0.9303, 0.8595], ["O", 0.9294, 0.7171, 0.6525], ["O", 0.1514, 0.4326, 0.8528], ["O", 0.13, 0.6305, 0.0171], ["O", 0.8178, 0.2097, 0.7162], ["Al", 0.4002, 0.3196, 0.9067], ["O", 0.8871, 0.1278, 0.5712], ["O", 0.1537, 0.127, 0.5785], ["O", 0.1802, 0.5323, 0.9387], ["Al", 0.8986, 0.3923, 0.8153], ["O", 0.7686, 0.4442, 0.8445], ["Al", 0.9705, 0.6065, 0.5554], ["Al", 0.5837, 0.8034, 0.6255], ["Al", 0.801, 0.9277, 0.9117], ["O", 0.7113, 0.7257, 0.6087], ["O", 0.9995, 0.9667, 0.5268], ["O", 0.6273, 0.6103, 0.535], ["Al", 0.0144, 0.134, 0.8216], ["O", 0.9417, 0.4279, 0.9062], ["Al", 0.5159, 0.5377, 0.5598], ["Al", 0.8072, 0.3639, 0.7085], ["O", 0.1335, 0.6764, 0.7814], ["O", 0.8831, 0.9726, 0.7015], ["O", 0.5933, 0.939, 0.655], ["O", 0.0077, 0.2213, 0.9391], ["O", 0.109, 0.6307, 0.58], ["Al", 0.1498, 0.2893, 0.5531], ["O", 0.3866, 0.5874, 0.7746], ["O", 0.5681, 0.719, 0.9522], ["O", 0.777, 0.3233, 0.5938], ["Al", 0.5, 0.2231, 0.8317], ["Al", 0.6071, 0.9571, 0.5434], ["Al", 0.1732, 0.7027, 0.9076], ["Al", 0.2866, 0.7133, 0.7897], ["O", 0.7236, 0.538, 0.9512], ["Al", 0.8626, 0.8804, 0.5256], ["Al", 0.5573, 0.8243, 0.8646], ["O", 0.3398, 0.9232, 0.6767], ["Al", 0.7546, 0.0771, 0.595], ["O", 0.6778, 0.0408, 0.7461], ["O", 0.071, 0.6018, 0.7056], ["O", 0.7535, 0.3128, 0.9125], ["O", 0.1448, 0.2139, 0.8009], ["O", 0.0567, 0.4654, 0.6422], ["O", 0.8857, 0.7354, 0.5449], ["O", 0.9656, 0.5192, 0.5095], ["O", 0.2867, 0.7648, 0.7332], ["Al", 0.6627, 0.1857, 0.9155], ["Al", 0.3242, 0.8789, 0.9162], ["O", 0.8348, 0.6222, 0.7433], ["Al", 0.2947, 0.0564, 0.5803], ["O", 0.4174, 0.2916, 0.9616], ["O", 0.0525, 0.7336, 0.9456], ["Al", 0.3902, 0.7954, 0.5497], ["O", 0.4976, 0.4129, 0.5275], ["O", 0.812, 0.637, 0.8917], ["Al", 0.9015, 0.27, 0.9019], ["Al", 0.385, 0.6073, 0.882], ["O", 0.1582, 0.2349, 0.5013], ["Al", 0.5263, 0.6215, 0.7987], ["O", 0.8134, 0.2764, 0.4997], ["O", 0.1797, 0.6088, 0.4908], ["O", 0.7745, 0.0839, 0.6494], ["O", 0.2671, 0.6384, 0.8445], ["Al", 0.9154, 0.1337, 0.6815], ["Al", 0.7119, 0.7008, 0.9331], ["Al", 0.925, 0.3978, 0.6169], ["O", 0.8812, 0.8905, 0.4677], ["O", 0.3228, 0.8672, 0.7983], ["O", 0.757, 0.9401, 0.563], ["O", 0.2568, 0.0138, 0.9346], ["Al", 0.9314, 0.7306, 0.9067], ["O", 0.9409, 0.2647, 0.8455], ["O", 0.6624, 0.6336, 0.6786], ["Al", 0.4276, 0.9558, 0.8199], ["O", 0.6544, 0.1051, 0.4724], ["Al", 0.0714, 0.6234, 0.6445], ["Al", 0.142, 0.7277, 0.7215], ["O", 0.576, 0.9037, 0.8161], ["O", 0.5281, 0.2242, 0.8871], ["O", 0.0011, 0.3314, 0.5683]]}, "structure_after_r2scan": {"lattice_angstrom": [[11.361, 0.0, 0.0], [0.0, 11.361, 0.0], [0.0, 0.0, 31.289]], "sites_fractional": [["Ge", 0.0003, 0.9828, 0.4625], ["Ge", 0.2709, 0.2312, 0.4661], ["Ge", 0.0464, 0.5206, 0.4639], ["Ge", 0.25, 0.7267, 0.462], ["Ge", 0.5415, 0.011, 0.453], ["Ge", 0.7459, 0.2211, 0.4549], ["Ge", 0.4823, 0.4223, 0.4717], ["Ge", 0.7618, 0.769, 0.4489], ["Ge", 0.1181, 0.3806, 0.4057], ["Ge", 0.386, 0.1124, 0.4149], ["Ge", 0.1324, 0.8627, 0.4155], ["Ge", 0.3813, 0.6288, 0.4122], ["Ge", 0.6247, 0.3593, 0.4148], ["Ge", 0.8899, 0.1232, 0.4116], ["Ge", 0.6307, 0.8761, 0.4031], ["Ge", 0.8905, 0.6193, 0.4146], ["Ge", 0.9953, 0.2516, 0.3618], ["Ge", 0.2521, 0.9969, 0.3676], ["Ge", 0.9991, 0.7512, 0.3651], ["Ge", 0.2549, 0.5041, 0.3643], ["Ge", 0.4974, 0.2461, 0.3656], ["Ge", 0.7601, 0.0046, 0.3625], ["Ge", 0.4998, 0.75, 0.3624], ["Ge", 0.75, 0.497, 0.3682], ["Ge", 0.125, 0.125, 0.3177], ["Ge", 0.375, 0.375, 0.3177], ["Ge", 0.125, 0.625, 0.3177], ["Ge", 0.375, 0.875, 0.3177], ["Ge", 0.625, 0.125, 0.3177], ["Ge", 0.875, 0.375, 0.3177], ["Ge", 0.625, 0.625, 0.3177], ["Ge", 0.875, 0.875, 0.3177], ["Ge", 0.0, 0.0, 0.2723], ["Ge", 0.25, 0.25, 0.2723], ["Ge", 0.0, 0.5, 0.2723], ["Ge", 0.25, 0.75, 0.2723], ["Ge", 0.5, 0.0, 0.2723], ["Ge", 0.75, 0.25, 0.2723], ["Ge", 0.5, 0.5, 0.2723], ["Ge", 0.75, 0.75, 0.2723], ["Ge", 0.125, 0.375, 0.2269], ["Ge", 0.375, 0.125, 0.2269], ["Ge", 0.125, 0.875, 0.2269], ["Ge", 0.375, 0.625, 0.2269], ["Ge", 0.625, 0.375, 0.2269], ["Ge", 0.875, 0.125, 0.2269], ["Ge", 0.625, 0.875, 0.2269], ["Ge", 0.875, 0.625, 0.2269], ["Ge", 0.0, 0.25, 0.1815], ["Ge", 0.25, 0.0, 0.1815], ["Ge", 0.0, 0.75, 0.1815], ["Ge", 0.25, 0.5, 0.1815], ["Ge", 0.5, 0.25, 0.1815], ["Ge", 0.75, 0.0, 0.1815], ["Ge", 0.5, 0.75, 0.1815], ["Ge", 0.75, 0.5, 0.1815], ["Ge", 0.125, 0.125, 0.1362], ["Ge", 0.375, 0.375, 0.1362], ["Ge", 0.125, 0.625, 0.1362], ["Ge", 0.375, 0.875, 0.1362], ["Ge", 0.625, 0.125, 0.1362], ["Ge", 0.875, 0.375, 0.1362], ["Ge", 0.625, 0.625, 0.1362], ["Ge", 0.875, 0.875, 0.1362], ["Ge", 0.9987, 0.0021, 0.0889], ["Ge", 0.2499, 0.2494, 0.0883], ["Ge", 0.9966, 0.5023, 0.0888], ["Ge", 0.2512, 0.7493, 0.0876], ["Ge", 0.4992, 0.9991, 0.092], ["Ge", 0.7496, 0.2517, 0.0896], ["Ge", 0.5001, 0.5, 0.0883], ["Ge", 0.7459, 0.7547, 0.0886], ["Ge", 0.1187, 0.3699, 0.0414], ["Ge", 0.3823, 0.1226, 0.045], ["Ge", 0.1289, 0.8847, 0.0422], ["Ge", 0.3803, 0.6257, 0.0394], ["Ge", 0.6332, 0.3829, 0.043], ["Ge", 0.8627, 0.1168, 0.0423], ["Ge", 0.6231, 0.8883, 0.0436], ["Ge", 0.8597, 0.6201, 0.0429], ["Ge", 0.017, 0.2182, 0.9986], ["Ge", 0.2613, 0.0057, 0.9955], ["Ge", 0.0162, 0.7311, 0.0042], ["Ge", 0.2215, 0.5181, 0.9963], ["Ge", 0.5141, 0.2409, 0.001], ["Ge", 0.7315, 0.012, 0.9905], ["Ge", 0.4873, 0.7748, 0.9968], ["Ge", 0.7949, 0.4544, 0.9968], ["O", 0.2263, 0.4033, 0.5602], ["O", 0.2433, 0.245, 0.8974], ["O", 0.999, 0.9485, 0.6237], ["O", 0.5269, 0.2773, 0.6279], ["O", 0.7106, 0.8368, 0.7211], ["O", 0.5939, 0.7131, 0.7671], ["O", 0.2804, 0.067, 0.7422], ["O", 0.609, 0.0885, 0.5753], ["O", 0.6229, 0.1447, 0.971], ["O", 0.7127, 0.7898, 0.5033], ["O", 0.1759, 0.7229, 0.6582], ["Al", 0.4803, 0.1696, 0.5902], ["Al", 0.2228, 0.2925, 0.8418], ["O", 0.1482, 0.1337, 0.9837], ["O", 0.491, 0.1343, 0.6961], ["Al", 0.786, 0.4754, 0.9014], ["Al", 0.0609, 0.3517, 0.6847], ["Al", 0.5157, 0.5723, 0.6617], ["Al", 0.4343, 0.4425, 0.7514], ["Al", 0.7263, 0.6932, 0.5504], ["Al", 0.503, 0.2898, 0.6876], ["O", 0.5045, 0.6695, 0.8523], ["Al", 0.4295, 0.1201, 0.7484], ["O", 0.3734, 0.1414, 0.5507], ["O", 0.4751, 0.5717, 0.4531], ["Al", 0.9595, 0.5394, 0.7435], ["O", 0.3092, 0.8045, 0.5043], ["Al", 0.7596, 0.1565, 0.7671], ["O", 0.3358, 0.374, 0.4613], ["Al", 0.9858, 0.9785, 0.7512], ["Al", 0.3193, 0.9049, 0.737], ["O", 0.7948, 0.343, 0.773], ["O", 0.4336, 0.0929, 0.8063], ["Al", 0.6732, 0.377, 0.805], ["O", 0.7665, 0.0762, 0.8995], ["O", 0.8277, 0.7926, 0.9493], ["Al", 0.1133, 0.5716, 0.8252], ["O", 0.0543, 0.965, 0.8049], ["Al", 0.6064, 0.8899, 0.761], ["O", 0.4279, 0.9033, 0.878], ["O", 0.5662, 0.4694, 0.7855], ["Al", 0.15, 0.1351, 0.9231], ["O", 0.9504, 0.3979, 0.7211], ["O", 0.398, 0.0703, 0.6237], ["O", 0.0539, 0.8514, 0.7195], ["O", 0.0738, 0.0757, 0.8755], ["O", 0.9656, 0.2538, 0.6542], ["O", 0.4472, 0.7102, 0.6436], ["O", 0.5636, 0.4974, 0.6146], ["O", 0.4363, 0.2873, 0.7447], ["Al", 0.6619, 0.3715, 0.6311], ["O", 0.2974, 0.8722, 0.5902], ["O", 0.4117, 0.465, 0.8979], ["Al", 0.7973, 0.6133, 0.6393], ["O", 0.649, 0.3436, 0.6901], ["Al", 0.8593, 0.2649, 0.5517], ["O", 0.8893, 0.0893, 0.7875], ["Al", 0.7221, 0.9759, 0.6933], ["Al", 0.0781, 0.4746, 0.9004], ["O", 0.804, 0.4535, 0.6582], ["O", 0.4707, 0.948, 0.7399], ["O", 0.8738, 0.5406, 0.5939], ["O", 0.5249, 0.8325, 0.5728], ["O", 0.0503, 0.6245, 0.8771], ["Al", 0.015, 0.0338, 0.5777], ["O", 0.3211, 0.7085, 0.9199], ["O", 0.3699, 0.6205, 0.5597], ["O", 0.0426, 0.1028, 0.7219], ["O", 0.374, 0.3096, 0.8339], ["O", 0.6321, 0.2281, 0.8065], ["O", 0.451, 0.4657, 0.6954], ["Al", 0.3039, 0.7967, 0.6429], ["O", 0.183, 0.2427, 0.4185], ["Al", 0.167, 0.176, 0.7427], ["Al", 0.9729, 0.8596, 0.6684], ["O", 0.9885, 0.498, 0.7988], ["Al", 0.2235, 0.5512, 0.5514], ["Al", 0.4568, 0.0027, 0.6694], ["O", 0.6798, 0.8291, 0.8944], ["O", 0.9284, 0.87, 0.8818], ["O", 0.3788, 0.8766, 0.9736], ["O", 0.5061, 0.9463, 0.5016], ["O", 0.1753, 0.8424, 0.8863], ["O", 0.1822, 0.3013, 0.712], ["Al", 0.7049, 0.685, 0.7283], ["Al", 0.0644, 0.924, 0.8603], ["O", 0.9276, 0.7092, 0.6525], ["O", 0.1455, 0.4266, 0.8524], ["O", 0.1295, 0.6292, 0.0175], ["O", 0.8122, 0.1993, 0.7156], ["Al", 0.3968, 0.3152, 0.9065], ["O", 0.8835, 0.1194, 0.5709], ["O", 0.1491, 0.1146, 0.5796], ["O", 0.175, 0.5287, 0.9389], ["Al", 0.8946, 0.3857, 0.8162], ["O", 0.7637, 0.4381, 0.8447], ["Al", 0.9687, 0.6006, 0.556], ["Al", 0.5789, 0.7918, 0.6255], ["Al", 0.795, 0.9243, 0.9116], ["O", 0.7087, 0.7189, 0.6072], ["O", 0.9932, 0.961, 0.5241], ["O", 0.626, 0.5929, 0.5365], ["Al", 0.0127, 0.1258, 0.8225], ["O", 0.9372, 0.4218, 0.9057], ["Al", 0.5102, 0.5254, 0.5602], ["Al", 0.801, 0.3557, 0.7091], ["O", 0.1297, 0.6716, 0.7818], ["O", 0.8846, 0.9664, 0.7019], ["O", 0.59, 0.9225, 0.6569], ["O", 0.0027, 0.2144, 0.9385], ["O", 0.1063, 0.6192, 0.5819], ["Al", 0.1424, 0.2769, 0.5551], ["O", 0.3821, 0.5768, 0.7768], ["O", 0.564, 0.7163, 0.9532], ["O", 0.7725, 0.3174, 0.5951], ["Al", 0.4937, 0.2132, 0.8327], ["Al", 0.5984, 0.9517, 0.545], ["Al", 0.167, 0.6945, 0.9097], ["Al", 0.2826, 0.7035, 0.7899], ["O", 0.721, 0.532, 0.9506], ["Al", 0.857, 0.8695, 0.5238], ["Al", 0.5567, 0.8163, 0.865], ["O", 0.3313, 0.9122, 0.6782], ["Al", 0.7549, 0.0629, 0.5947], ["O", 0.6758, 0.0351, 0.7468], ["O", 0.0637, 0.5941, 0.7073], ["O", 0.7515, 0.3081, 0.9138], ["O", 0.1415, 0.2086, 0.8012], ["O", 0.052, 0.457, 0.6425], ["O", 0.8854, 0.7272, 0.5446], ["O", 0.9705, 0.5084, 0.5113], ["O", 0.2854, 0.752, 0.7333], ["Al", 0.6602, 0.1815, 0.9159], ["Al", 0.3178, 0.8729, 0.9174], ["O", 0.823, 0.6033, 0.743], ["Al", 0.2924, 0.0425, 0.583], ["O", 0.4195, 0.2932, 0.9616], ["O", 0.0457, 0.7284, 0.9464], ["Al", 0.3819, 0.7826, 0.5523], ["O", 0.4892, 0.4037, 0.5271], ["O", 0.8099, 0.6323, 0.892], ["Al", 0.8971, 0.2642, 0.9015], ["Al", 0.3796, 0.6036, 0.8822], ["O", 0.1545, 0.2253, 0.5022], ["Al", 0.5219, 0.6143, 0.7992], ["O", 0.8097, 0.2792, 0.5006], ["O", 0.1762, 0.6024, 0.4917], ["O", 0.7744, 0.0688, 0.6492], ["O", 0.2619, 0.6311, 0.844], ["Al", 0.9128, 0.1256, 0.6819], ["Al", 0.7083, 0.696, 0.9338], ["Al", 0.919, 0.3904, 0.6178], ["O", 0.875, 0.8803, 0.4658], ["O", 0.319, 0.8594, 0.7977], ["O", 0.7526, 0.9341, 0.56], ["O", 0.2521, 0.0118, 0.9359], ["Al", 0.9261, 0.7273, 0.9076], ["O", 0.9364, 0.2568, 0.8458], ["O", 0.6554, 0.6317, 0.6782], ["Al", 0.421, 0.9475, 0.823], ["O", 0.6546, 0.1046, 0.4746], ["Al", 0.0667, 0.6138, 0.6454], ["Al", 0.1387, 0.72, 0.7223], ["O", 0.569, 0.8951, 0.8165], ["O", 0.5245, 0.2155, 0.8882], ["O", 0.9945, 0.3228, 0.5693]]}, "definitions": "The barrier for holes is the channel's valence edge less the insulator's, and that for electrons is the insulator's conduction edge less the channel's. By our own rule, the glass's valence edge passes over one filled level for every 20 anions, which in oxides usually puts it 0.2 to 0.7 eV under the highest, and with nitrogen can put it further. Its conduction edge passes over up to as many empty levels that are spread over fewer than ten atoms.", "run_times": ["r²SCAN and HSE06 on the channel's crystal in our DFT code (8 atoms): 44 s on 16 vCPUs (Intel Xeon).", "melt, quench and vibrations of the glass with PET-MAD, 6 runs (125 atoms): 1,840 to 2,189 s each on 4 vCPUs (Intel Xeon).", "r²SCAN relaxation of the glass in our DFT code, 6 runs (125 atoms): 111 to 282 s each on 16 vCPUs (AMD EPYC, Intel Xeon).", "levels of the glass in our DFT code, once with HSE06 and twice with dielectric-dependent PBE0, 6 runs (125 atoms): 141 to 354 s each on 16 vCPUs (AMD EPYC, Intel Xeon).", "melt and quench of the insulator on the channel with PET-MAD, 10 runs (254 atoms): 666 to 2,299 s each on 16 vCPUs (AMD EPYC, Intel Xeon).", "r²SCAN dynamics of the stack in our DFT code, 390 runs (254 atoms): 578 to 5,169 s each on 16 vCPUs (AMD EPYC, Intel Xeon).", "r²SCAN relaxation of the stack in our DFT code, 20 runs (254 atoms): 151 to 1,017 s each on 16 vCPUs (AMD EPYC, Intel Xeon)."]}